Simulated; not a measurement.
{"formula": "Ti2CuIn", "space_group": "P4/mmm", "property": "optical response and colour of a metal", "method": {"name": "r²SCAN", "program": "dft", "known_error": "In our tests on 21 metals, its reflectance near 633 nm missed the measured one by 4 percentage points in the median, but by 19 to 28 in copper, TiN and AuAl₂, and in an earlier test by 38 in VN."}, "notes": ["The spectrum is that of independent particles, without local fields or spin–orbit coupling. The free electrons' damping isn't calculated, but taken as 0.1 eV. The transitions between bands are smeared by 0.1 eV, and their lifetimes, which would smooth peaks and dips, are left out.", "A reflectance is a flat surface's at normal incidence, and the colour is that of its mirror reflection in daylight. They and ε are means over polarisations. The film is free-standing and has that mean ε, and the sunlight is AM1.5G. The sphere is far smaller than the wavelength, and a value for a range is a mean over photon energy.", "r²SCAN puts the filled d bands of Cu too high, so any transitions from them begin too low, in a true metal by some tenths of an eV. These are the figures of the magnetic order that is given, and can change much with that order. The plasma energy and colour can be far off if the moments are false.", "The lowest plasmon is taken as the first energy at which ε₁ rises through zero with an ε₂ under 2, or under 5 if that zero is sharp. The strongest peak of energy loss can lie far higher. Over 8 eV ε₁ often grazes zero, so the plasmon can be many eV wide, and another zero could have counted. Its energy hasn't been tested against measurement.", "The remaining notes are on the crystal's structure and ground state.", "r²SCAN can give a metal moments that are too large, or that the real one lacks, and can choose the wrong order."], "caution": "The crystal's structure or ground state is in some doubt; see the notes after the results.", "structure": {"cell": {"a": 2.889, "c": 8.019}, "sites": [["Ti", "2g", 0, 0, 0.2175], ["Cu", "1c", 0.5, 0.5, 0], ["In", "1d", 0.5, 0.5, 0.5]], "relaxed_in": "r²SCAN", "starting_structure": "a calculated one from the Alexandria database"}, "values": {"unscreened_plasma_energy_of_free_electrons_eV": 3.98, "least_unscreened_plasma_energy_over_polarisations_eV": 2.88, "polarisation_of_plasmon_and_onset": "across c", "lowest_plasmon_eV": 14.12, "interband_onset_eV": null, "reflectance_percent": {"450 nm": 48, "550 nm": 52, "633 nm": 50, "650 nm": 50}, "permittivity_at_633_nm": {"ε1": 4.1, "ε2": 19}, "interband_ε2": {"0.5 eV": 27, "0.75 eV": 30, "1 eV": 39, "1.25 eV": 26, "1.5 eV": 19, "2 eV": 20, "3 eV": 13, "5 eV": 13}, "colour_CIELAB": {"L*": 77, "a*": -1, "b*": 3, "C*": 4}, "sunlight_absorbed_by_an_opaque_piece_percent": 45, "daylight_through_a_10_nm_film_percent": 24, "width_of_hyperbolic_range_eV": 0.0, "absorption_of_a_small_sphere_in_water_um2_per_um3": {"400 to 700 nm": 16, "700 to 1350 nm": 6.0}, "mean_interband_ε2_from_800_to_2500_nm": 29}, "ground_state": {"method": "r²SCAN", "program": "dft", "energy_above_hull_meV_per_atom": 50, "magnetic_order": "antiferromagnetic"}, "notes_on_the_results": {"notes": ["The free electrons' plasma energy is 3.98 eV (4.4 across c and 2.9 along c). The plasmon is given for light polarised across c, where the crystal conducts best. That polarisation's ε₁ first rises through zero at 1.49 eV, but with an ε₂ of 19 that is too damped to count as a plasmon. The lowest zero that is sharp, or has little loss, is the plasmon at 14.12 eV.", "Up to 8 eV, the mean ε₂ of the transitions between bands has local peaks of 41 at 1.0 eV, 15 at 4.7 eV and 4.9 at 7.6 eV. For light polarised across c, the ε₂ of the transitions between bands is already over 1 at 0.3 eV, the lowest energy that is looked at, so no onset is given. A clear window, in which it stays under 1 just above the plasmon, is looked for only where the plasmon lies under 5 eV.", "Between 0.5 and 5 eV, a small sphere of it in water absorbs with its most prominent peak at 3.36 eV, where its cross-section for each volume is 34 μm² per μm³ and ε is −0.57 + 9.0i for the polarisation that absorbs most. The sphere's plasmon needs ε₁ near −3.5 and a small ε₂.", "From 2.26 eV to 3.41 eV, ε₁ is negative for one polarisation and positive for another, and that is the widest of several such stretches. But to count as hyperbolic it has to be larger in size than ε₂ in both, and no such range is 0.05 eV wide. Within that stretch it comes nearest at 3.02 eV, where ε is −3.4 + 13i across c and 3.0 + 12i along c.", "The remaining notes are on the crystal's structure and ground state.", "Another structure of this formula, one from Alexandria in space group I4/mmm, lies 13 meV per atom below the crystal."]}, "run_times": {"this_property": ["r²SCAN single point with independent-particle optics (8 atoms, 1,536 k-points, 768-point k-mesh for the optics, 119 bands, k·p interpolation between the k-points, spin-polarised): 46 s on 16 vCPUs (AMD EPYC)."]}}